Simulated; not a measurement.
{"formula": "SrAgAl2", "space_group": "Cmcm", "property": "electric field gradients and quadrupole couplings", "method": {"name": "r²SCAN", "program": "dft", "known_error": "In our tests on 74 crystals, 83 quadrupole couplings of various elements lay typically 10% from the measured ones, and within 25% four times in five, though small ones can be far off."}, "notes": ["The gradients are for atoms at rest. Vzz is the tensor's principal value of largest size. A coupling is the size of eQVzz/h, for the isotope's tabulated quadrupole moment Q (Stone, IAEA, INDC(NDS)-0833, 2021)."], "caution": "Some of these results are doubtful; see the notes after them.", "values": {"sites": {"Sr": {"Vzz_1e21_V_per_m2": 5.33, "asymmetry": 0.92, "isotope": "87Sr", "quadrupole_coupling_size_MHz": 39.3, "highest_NQR_line_MHz": 6.08}, "Ag": {"Vzz_1e21_V_per_m2": 4.8, "asymmetry": 0.82}, "Al": {"Vzz_1e21_V_per_m2": 1.87, "asymmetry": 0.37, "Vzz_axis": "along b", "isotope": "27Al", "quadrupole_coupling_size_MHz": 6.63, "highest_NQR_line_MHz": 1.94}}}, "structure": {"cell": {"a": 4.332, "b": 11.698, "c": 7.474}, "sites": [["Sr", "4c", 0, 0.0505, 0.25], ["Ag", "4c", 0, 0.7742, 0.25], ["Al", "8f", 0, 0.328, 0.0627]], "relaxed_in": "r²SCAN", "starting_structure": "a calculated one from the Alexandria database"}, "ground_state": {"method": "r²SCAN", "program": "dft", "energy_above_hull_meV_per_atom": 35, "magnetic_order": "none"}, "notes_on_the_results": {"notes": ["By Löwdin's projections, Al's p orbital along the axis of Vzz holds 0.74 electrons, and the two across it 0.82 each on average. These counts move charge from anions to cations, so they compare only between sites with like neighbours, and to about 0.03 electron. In our tests an imbalance of under 0.2 electron followed the gradient poorly.", "At Sr and Ag, a coarser mesh of k-points may change the gradient by up to a quarter, or by 0.04 × 10²¹ V/m² where it is small.", "Where the asymmetry is near 1, Vzz's sign and axis say little."]}, "run_times": {"this_property": ["r²SCAN single point with electric field gradients, 2 runs (8 atoms): 9 s (960 k-points) and 13 s (2,058 k-points) on 16 vCPUs (AMD EPYC).", "r²SCAN single point (8 atoms, 540 k-points): 22 s on 4 vCPUs (AMD EPYC).", "Together these used 7.3 vCPU-minutes."]}}